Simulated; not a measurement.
{"formula": "LaSi2", "space_group": "I4_1/amd", "property": "Bader charges", "method": {"name": "r²SCAN, with Bader's analysis of the density", "program": "our DFT code", "known_error": "In our tests on over 100 crystals, our DFT code's and VASP's mean charges of an element differed by 0.01 e in the median, and by about 0.3 e at most, in perchlorates, where our DFT code's match a calculation with all the electrons."}, "notes": ["A Bader charge is not an oxidation state: in a salt it's usually smaller, and in an alloy it also counts how the atoms share the space.", "Our own script averages the atoms' charges, and gives any maximum of the density on a bond between two like atoms of a non-metal or metalloid to those atoms.", "Electrons between the atoms, as in an electride, count as an atom's unless the density has a maximum there."], "caution": "The crystal's structure or ground state is in some doubt; see the notes after the results.", "structure": {"origin_choice": 2, "cell": {"a": 4.381, "c": 13.666}, "sites": [["La", "4a", 0, 0.75, 0.125], ["Si", "8e", 0, 0.25, 0.2897]], "relaxed_in": "r²SCAN", "starting_structure": "a calculated one from the Materials Project"}, "values": {"mean_charges_e": {"La": 1.43, "Si": -0.71}, "mean_basin_volumes_Å3": {"La": 22.4, "Si": 21.6}}, "ground_state": {"method": "r²SCAN", "program": "our DFT code", "energy_above_hull_meV_per_atom": 0, "magnetic_order": "none"}, "notes_on_the_results": {"notes": ["The remaining notes are on the crystal's structure and ground state.", "Learned potentials relaxed some other structures of this formula and put them higher, and DFT didn't calculate them, so one may still be lower."]}, "run_times": {"this_property": ["Our DFT code, r²SCAN single point with Bader charges (6 atoms, 800 k-points): 7 s on 4 vCPUs (AMD EPYC)."]}}